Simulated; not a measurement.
{"formula": "BN", "space_group": "F-43m", "property": "a dopant's or impurity's charge states, levels and formation energy", "of": {"defect": "interstitial Ti"}, "series": ["Guests between the atoms in BN (F-43m)", "Ti between the atoms in different crystals"], "results": {"r²SCAN": {"method": {"name": "r²SCAN supercell at one k-point, searched from several starting structures in PBEsol, with more supplied afterwards, corrected for its size, and set against HSE06's band edges, with the energies of the states that are stable or nearly so from a larger supercell of 280 atoms", "program": "VASP 6.6.1 for the supercells and the alignment of the band edges, and our DFT code for the host's permittivities, gap in HSE06 and competing phases, with our own scripts for the search, the relaxations and the size correction", "known_error": "As it's run here, against 10 measured levels of interstitials (all in Si or Ge), this method was 0.08 eV off on average, or 7% of the gap (18% at worst), where guessing mid-gap is 27% off. Any that it didn't find in the gap (2) count as at its edge. That passed our mark. The tests of the method as it's run here weren't blind: the calculation, and our rules for which values count, were refined after results on those cases had been seen, though nothing was fitted to them. Formation energies were checked only for 8 interstitial 3d metals in Si, and were 0.43 eV (16%) from measured ones on average, and mostly too low.", "formation_energies": "They are VASP's, all lowered by 0.36 eV, which is our DFT code's difference from it on single points at a charge of 0, each with its own elements. That is because VASP's PAW files here are lighter. The codes' difference can change with the guest's valence and bonds, so at another charge most of that shift may not apply."}, "values": {"host_band_gap_in_HSE06_eV": 5.79, "stable_charges": [4, 3, 2, 0, -1], "transition_levels": [{"charges": "+4/+3", "above_valence_band_eV": 1.34, "below_conduction_band_eV": 4.45}, {"charges": "+3/+2", "above_valence_band_eV": 1.41, "below_conduction_band_eV": 4.38}, {"charges": "+2/0", "above_valence_band_eV": 2.56, "below_conduction_band_eV": 3.23}, {"charges": "0/-1", "above_valence_band_eV": 4.79, "below_conduction_band_eV": 1.0}], "formation_energy_with_fermi_level_at_valence_band_top_eV": {"+4": 8.78, "+3": 10.12, "+2": 11.53, "+1": 14.28, "0": 16.66, "-1": 21.44}, "formation_energy_with_fermi_level_in_mid_gap_eV": 16.66, "growth_for_these_energies": {"favours_the_defect": "most", "chemical_potentials_from_elements_at_0_K_eV": {"Ti": -1.97}, "in_equilibrium_with": ["solid TiB₂ from the Materials Project", "solid TiN from the Materials Project"]}, "unpaired_electrons": {"+4": 0, "+3": 1, "+2": 0, "0": 0, "-1": 1}, "capture_of_a_carrier": {"charge_before": 2, "captures": "electron", "zero_phonon_line_eV": 3.04, "relaxation_energy_eV": 1.56, "mean_phonon_energy_meV": null, "huang_rhys_factor": null, "classical_barrier_to_nonradiative_capture_eV": null, "emission_peak_if_radiative_eV": 1.48, "emission_width_at_300_K_eV": null}}, "bader_charges": {"method": "Bader's partition of r²SCAN's density in our DFT code, on VASP's structures and spins, in units of e. They are usually much smaller than formal charges.", "doubt": "For this defect, or for many in silicon, our DFT code warned of the partition, or left some electrons in basins without a nucleus. So all these charges may be far off.", "by_the_cell's_charge": {"+4": {"guest": 2.02, "nearest_neighbours": [{"element": "N", "count": 4, "mean_charge": -2.05, "in_the_perfect_crystal": -2.26}]}, "+3": {"guest": 1.71, "nearest_neighbours": [{"element": "B", "count": 1, "mean_charge": 2.24, "in_the_perfect_crystal": 2.26}, {"element": "N", "count": 4, "mean_charge": -2.14, "in_the_perfect_crystal": -2.26}]}, "+2": {"guest": 1.32, "nearest_neighbours": [{"element": "B", "count": 2, "mean_charge": 1.97, "in_the_perfect_crystal": 2.26}, {"element": "N", "count": 1, "mean_charge": -1.76, "in_the_perfect_crystal": -2.26}]}, "0": {"guest": 1.93, "nearest_neighbours": [{"element": "N", "count": 5, "mean_charge": -2.12, "in_the_perfect_crystal": -2.26}]}, "−1": {"guest": 1.67, "nearest_neighbours": [{"element": "N", "count": 5, "mean_charge": -2.2, "in_the_perfect_crystal": -2.26}]}}}, "second_code": {"method": "Our DFT code repeated the stable states in r²SCAN as single points on VASP's structures and spins, with its own PAW files and its own energies of the elements. It then searched each for a lower electronic state, with the spin free and the atoms held. The structures, the band edges, any change in a larger supercell and any hydrogen-like estimate are taken from the first calculation, so those aren't checked.", "levels_above_valence_band": {"(+4/+3)": {"VASP_eV": 1.34, "dft_eV": 1.36, "difference_as_percent_of_the_gap": 0.3}, "(+3/+2)": {"VASP_eV": 1.41, "dft_eV": 1.39, "difference_as_percent_of_the_gap": -0.4}, "(+2/0)": {"VASP_eV": 2.56, "dft_eV": 2.58, "difference_as_percent_of_the_gap": 0.3}, "(0/−1)": {"VASP_eV": 4.79, "dft_eV": 4.75, "difference_as_percent_of_the_gap": -0.7}}, "formation_energy_from_the_elements_in_mid_gap": {"VASP_eV": 15.04, "dft_eV": 14.69, "difference_as_percent": -2.4}, "search_by_charge": {"+4": "It found no state more than 0.05 eV lower.", "+3": "It found no state more than 0.05 eV lower.", "+2": "It found no state more than 0.05 eV lower.", "0": "It found no state more than 0.05 eV lower.", "−1": "It found no state more than 0.05 eV lower."}}, "g0w0": {"method": "Our DFT code ran G₀W₀ from r²SCAN, without spin–orbit coupling, on the host's own cell, with a k-mesh of 6×6×6, and on the defect's closed shells, with the supercell's 128 sites and one k-point. A closed shell's quasiparticle gives the level with the atoms held, and our own code corrects that for the cell's size, taking its charge as a point. VASP's energy of the relaxation that follows is added where an electron leaves, and subtracted where one arrives. A level that takes several electrons at once is the mean of its steps. These levels weren't converged in the cell's size or checked against measurements, and a d or f level can depend strongly on the functional from which G₀W₀ starts.", "host's_gap_eV": 6.64, "levels": {"(+4/+3)": {"r²SCAN's_level_as_percent_of_HSE06's_gap": 23, "G₀W₀'s_level_above_its_valence_band_eV": 1.51, "as_percent_of_its_gap": 23, "steps": [{"from_charge": 4, "to_charge": 3, "G₀W₀'s_level_with_the_atoms_held_eV": 2.52, "r²SCAN's_relaxation_energy_in_the_first_supercell_eV": 0.8, "change_in_a_larger_supercell_eV": -0.2}]}, "(+3/+2)": {"r²SCAN's_level_as_percent_of_HSE06's_gap": 24, "G₀W₀'s_level_above_its_valence_band_eV": 1.68, "as_percent_of_its_gap": 25, "steps": [{"from_charge": 2, "to_charge": 3, "G₀W₀'s_level_with_the_atoms_held_eV": 0.05, "r²SCAN's_relaxation_energy_in_the_first_supercell_eV": 1.6, "doubt": "Relaxed from its copy nearest the initial structure, the final state lies 0.06 eV higher in this supercell, so the relaxation energy is unsure by at least that difference.", "change_in_a_larger_supercell_eV": 0.02}]}, "(+2/0)": {"r²SCAN's_level_as_percent_of_HSE06's_gap": 44, "G₀W₀'s_level_above_its_valence_band_eV": 2.86, "as_percent_of_its_gap": 43, "steps": [{"from_charge": 2, "to_charge": 1, "G₀W₀'s_level_with_the_atoms_held_eV": 4.93, "r²SCAN's_relaxation_energy_in_the_first_supercell_eV": 1.59, "doubt": "Relaxed from its copy nearest the initial structure, the final state lies 0.06 eV higher in this supercell, so the relaxation energy is unsure by at least that difference.", "change_in_a_larger_supercell_eV": -0.2}, {"from_charge": 0, "to_charge": 1, "G₀W₀'s_level_with_the_atoms_held_eV": 2.03, "r²SCAN's_relaxation_energy_in_the_first_supercell_eV": 0.57, "change_in_a_larger_supercell_eV": -0.01}]}, "(0/−1)": {"r²SCAN's_level_as_percent_of_HSE06's_gap": 83, "G₀W₀'s_level_above_its_valence_band_eV": 5.03, "as_percent_of_its_gap": 76, "steps": [{"from_charge": 0, "to_charge": -1, "G₀W₀'s_level_with_the_atoms_held_eV": 5.56, "r²SCAN's_relaxation_energy_in_the_first_supercell_eV": 0.4, "change_in_a_larger_supercell_eV": -0.13}]}}}}, "HSE06": {"method": {"name": "HSE06 supercell at one k-point, with the atoms relaxed from where r²SCAN left them after a search in PBEsol, and also from where the other hybrid did, and from the structures that were supplied afterwards, and corrected for its size, with r²SCAN's changes of energy in a larger supercell of 280 atoms", "program": "Our DFT code, after the semilocal runs in VASP 6.6.1, with our own scripts for the search, the relaxations and the size correction", "known_error": "As it's run here, against 9 measured levels of interstitials (all in Si or Ge), this method was 0.13 eV off on average, or 12% of the gap (28% at worst), where guessing mid-gap is 26% off. Any that it didn't find in the gap (2) count as at its edge. That missed our pass mark, since it lacked over a fifth of the levels. It gave no value for 1 more. The tests of the method as it's run here weren't blind: the calculation, and our rules for which values count, were refined after results on those cases had been seen, though nothing was fitted to them."}, "values": {"host_band_gap_eV": 5.79, "stable_charges": [4, 3, 2, 0, -1], "transition_levels": [{"charges": "+4/+3", "above_valence_band_eV": 1.06, "below_conduction_band_eV": 4.73}, {"charges": "+3/+2", "above_valence_band_eV": 1.37, "below_conduction_band_eV": 4.42}, {"charges": "+2/0", "above_valence_band_eV": 2.52, "below_conduction_band_eV": 3.27}, {"charges": "0/-1", "above_valence_band_eV": 4.44, "below_conduction_band_eV": 1.35}]}}, "DD-RSH-CAM": {"method": {"name": "DD-RSH-CAM supercell at one k-point, with the atoms relaxed from where r²SCAN left them after a search in PBEsol, and also from where the other hybrid did, and from the structures that were supplied afterwards, and corrected for its size, with r²SCAN's changes of energy in a larger supercell of 280 atoms", "program": "Our DFT code, after the semilocal runs in VASP 6.6.1, with our own scripts for the search, the relaxations and the size correction", "known_error": "As it's run here, against 9 measured levels of interstitials (all in Si or Ge), this method was 0.23 eV off on average, or 20% of the gap (54% at worst), and mostly too high, where guessing mid-gap is 26% off. Any that it didn't find in the gap (2) count as at its edge. That missed our pass mark, since it lacked over a fifth of the levels. It gave no value for 1 more. The tests of the method as it's run here weren't blind: the calculation, and our rules for which values count, were refined after results on those cases had been seen, though nothing was fitted to them."}, "values": {"host_band_gap_eV": 6.54, "stable_charges": [4, 3, 2, 0, -1], "transition_levels": [{"charges": "+4/+3", "above_valence_band_eV": 1.52, "below_conduction_band_eV": 5.02}, {"charges": "+3/+2", "above_valence_band_eV": 2.06, "below_conduction_band_eV": 4.48}, {"charges": "+2/0", "above_valence_band_eV": 2.95, "below_conduction_band_eV": 3.59}, {"charges": "0/-1", "above_valence_band_eV": 4.79, "below_conduction_band_eV": 1.75}]}}}, "agreement": "The functionals r²SCAN, HSE06 and DD-RSH-CAM agree that this defect can turn positive (a donor level) or negative (an acceptor level), and that it is stable at a charge of +4, +3, +2, 0 and −1. A level counts here however deep it is, and needn't dope the crystal. Of the levels that can be compared, (0/−1) differs most: r²SCAN, HSE06 and DD-RSH-CAM put it 83%, 77% and 73% of the way up their gaps, and differ by 10% of the gap. These results aren't independent: they share the structures that were supplied, the hybrids otherwise start from r²SCAN's structures and spins, or from each other's, and try no other charge, and r²SCAN takes HSE06's band edges.", "formation_energy_from_the_elements_in_mid_gap": {"about": "The guest comes from its element at 0 K, and any atom that it replaces returns to its own, so no compound limits their chemical potentials. The Fermi level is in the middle of HSE06's gap, and each method has its own lowest charge there. The elements have r²SCAN's structures and magnetic orders in each method, but for weak moments and moves worth under 0.05 eV, and any change that r²SCAN found in a larger supercell is added in each. Unless it's noted otherwise, the r²SCAN and rev-vdW-DF2 values are VASP's, shifted by our DFT code's difference from it on single points in r²SCAN. The HSE06 value comes from the same code and supercells as its levels, with no dispersion forces. The rev-vdW-DF2 value comes from single points in VASP on r²SCAN's structures and spins, at each charge within 0.5 eV of the lowest in r²SCAN. HSE06's and rev-vdW-DF2's formation energies haven't been checked against measurements. HSE06's value rests on elemental Ti, and a hybrid is poorly suited to a metal with partly filled d bands. The shift of VASP's values is 0.36 eV downwards.", "r²SCAN": {"program": "VASP, shifted towards our DFT code", "charge": 0, "energy_eV": 14.69}, "HSE06": {"program": "our DFT code", "charge": 0, "energy_eV": 14.45, "by_charge_with_fermi_level_at_valence_band_top_eV": {"+4": 6.99, "+3": 8.04, "+2": 9.41, "0": 14.45, "−1": 18.89}}, "rev-vdW-DF2": {"program": "VASP, shifted towards our DFT code", "charge": 0, "energy_eV": 14.46}, "agreement": {"on_the_sign": "they agree", "spread_eV": 0.24, "spread_as_percent_of_the_mean_size": 2}}, "explaining_quantities": {"about": "These are for the first supercell, and the charges that came out stable, except those whose energy is only an estimate. Each functional relaxes from the last one's structure, and stops once it's predicted to gain under 8 meV more (16 in r²SCAN, after its first step), so distances may be a few hundredths of an Å off its own minimum, or still the last one's. One k-point can split bonds that should be equal, by as much as 6% for a soft centre in a narrow gap, and so a splitting of that size doesn't show a real distortion. A guest's move off its site may be false too. Orbitals are Kohn–Sham ones at the supercell's one k-point, which misses the band edges, and count from that functional's own valence-band top with no correction for the cell's charge, so they aren't transition levels. The nearest atoms needn't all be bonded.", "host_band_edges_on_r²SCAN's_structure_with_the_mean_potentials_aligned": {"r²SCAN": {"valence_band_top_eV": 0.0, "conduction_band_bottom_eV": 4.98}, "HSE06": {"valence_band_top_eV": -0.7, "conduction_band_bottom_eV": 5.09}}, "host_static_permittivity_in_r²SCAN_principal_values": [6.9, 6.9, 6.9], "r²SCAN": {"moments_and_shares": "within VASP's atomic spheres", "by_charge": {"+4": {"nearest_atoms_Å": {"N": [1.78, 1.82, 1.83, 1.83]}, "largest_move_of_a_host_atom_Å": 3.14, "the_cell's_moment_μB": 0, "highest_filled_orbital": {"eV": -0.33, "percent_on_the_guest": 1}, "lowest_empty_orbital": {"eV": 2.78, "percent_on_the_guest": 86}}, "+3": {"no_atom_moved_in_this_functional": true, "nearest_atoms_Å": {"N": [1.77, 1.77, 1.96, 1.97], "B": [2.12]}, "largest_move_of_a_host_atom_Å": 1.79, "the_cell's_moment_μB": 1, "moment_on_the_guest_μB": 0.78, "highest_filled_orbital": {"eV": 1.87, "percent_on_the_guest": 80}, "lowest_empty_orbital": {"eV": 3.54, "percent_on_the_guest": 86}}, "+2": {"nearest_atoms_Å": {"N": [1.64, 2.03, 2.03, 2.03, 2.03], "B": [1.81, 1.82]}, "largest_move_of_a_host_atom_Å": 0.59, "the_cell's_moment_μB": 0, "highest_filled_orbital": {"eV": 0.75, "percent_on_the_guest": 49}, "lowest_empty_orbital": {"eV": 4.13, "percent_on_the_guest": 75}}, "0": {"nearest_atoms_Å": {"N": [1.84, 1.84, 1.84, 1.88, 1.89]}, "largest_move_of_a_host_atom_Å": 2.52, "the_cell's_moment_μB": 0, "highest_filled_orbital": {"eV": 1.78, "percent_on_the_guest": 17}, "lowest_empty_orbital": {"eV": 3.78, "percent_on_the_guest": 86}}, "-1": {"nearest_atoms_Å": {"N": [1.86, 1.87, 1.88, 1.88, 1.92]}, "largest_move_of_a_host_atom_Å": 2.5, "the_cell's_moment_μB": 1, "moment_on_the_guest_μB": 0.81, "highest_filled_orbital": {"eV": 4.21, "percent_on_the_guest": 84}, "lowest_empty_orbital": {"eV": 5.28, "percent_on_the_guest": 62}}}}, "HSE06": {"moments_and_shares": "Hirshfeld's and Voronoi's, in our DFT code", "by_charge": {"+4": {"nearest_atoms_Å": {"N": [1.77, 1.81, 1.82, 1.82]}, "largest_move_of_a_host_atom_Å": 3.14, "the_cell's_moment_μB": 0, "highest_filled_orbital": {"eV": -0.35, "percent_on_the_guest": 0}, "lowest_empty_orbital": {"eV": 4.03, "percent_on_the_guest": 71}}, "+3": {"nearest_atoms_Å": {"N": [1.76, 1.76, 1.95, 1.98], "B": [2.13]}, "largest_move_of_a_host_atom_Å": 1.79, "the_cell's_moment_μB": 1, "moment_on_the_guest_μB": 0.72, "highest_filled_orbital": {"eV": 1.52, "percent_on_the_guest": 66}, "lowest_empty_orbital": {"eV": 4.82, "percent_on_the_guest": 53}}, "+2": {"nearest_atoms_Å": {"N": [1.64, 2.02, 2.02, 2.02, 2.02], "B": [1.82, 1.82]}, "largest_move_of_a_host_atom_Å": 0.59, "the_cell's_moment_μB": 0, "highest_filled_orbital": {"eV": 0.85, "percent_on_the_guest": 33}, "lowest_empty_orbital": {"eV": 5.25, "percent_on_the_guest": 31}}, "0": {"nearest_atoms_Å": {"N": [1.83, 1.83, 1.84, 1.86, 1.89]}, "largest_move_of_a_host_atom_Å": 2.53, "the_cell's_moment_μB": 0, "highest_filled_orbital": {"eV": 1.8, "percent_on_the_guest": 10}, "lowest_empty_orbital": {"eV": 4.95, "percent_on_the_guest": 65}}, "-1": {"nearest_atoms_Å": {"N": [1.86, 1.87, 1.87, 1.88, 1.92]}, "largest_move_of_a_host_atom_Å": 2.5, "the_cell's_moment_μB": 1, "moment_on_the_guest_μB": 0.76, "highest_filled_orbital": {"eV": 3.76, "percent_on_the_guest": 70}, "lowest_empty_orbital": {"eV": 6.28, "percent_on_the_guest": 24}}}}, "DD-RSH-CAM": {"moments_and_shares": "Hirshfeld's and Voronoi's, in our DFT code", "by_charge": {"+4": {"nearest_atoms_Å": {"N": [1.77, 1.81, 1.82, 1.82]}, "largest_move_of_a_host_atom_Å": 3.14, "the_cell's_moment_μB": 0, "highest_filled_orbital": {"eV": -0.38, "percent_on_the_guest": 0}, "lowest_empty_orbital": {"eV": 5.16, "percent_on_the_guest": 69}}, "+3": {"nearest_atoms_Å": {"N": [1.76, 1.77, 1.95, 1.98], "B": [2.15]}, "largest_move_of_a_host_atom_Å": 1.8, "the_cell's_moment_μB": 1, "moment_on_the_guest_μB": 0.75, "highest_filled_orbital": {"eV": 1.21, "percent_on_the_guest": 68}, "lowest_empty_orbital": {"eV": 5.84, "percent_on_the_guest": 37}}, "+2": {"nearest_atoms_Å": {"N": [1.64, 2.01, 2.01, 2.01, 2.02], "B": [1.82, 1.82]}, "largest_move_of_a_host_atom_Å": 0.59, "the_cell's_moment_μB": 0, "highest_filled_orbital": {"eV": 0.91, "percent_on_the_guest": 33}, "lowest_empty_orbital": {"eV": 6.16, "percent_on_the_guest": 29}}, "0": {"nearest_atoms_Å": {"N": [1.83, 1.83, 1.83, 1.85, 1.89]}, "largest_move_of_a_host_atom_Å": 2.52, "the_cell's_moment_μB": 0, "highest_filled_orbital": {"eV": 1.89, "percent_on_the_guest": 9}, "lowest_empty_orbital": {"eV": 6.0, "percent_on_the_guest": 61}}, "-1": {"nearest_atoms_Å": {"N": [1.86, 1.87, 1.87, 1.88, 1.92]}, "largest_move_of_a_host_atom_Å": 2.5, "the_cell's_moment_μB": 1, "moment_on_the_guest_μB": 0.78, "highest_filled_orbital": {"eV": 3.32, "percent_on_the_guest": 71}, "lowest_empty_orbital": {"eV": 7.14, "percent_on_the_guest": 14}}}}}, "structure": {"host": {"relaxed_in": "r²SCAN", "relaxed_by": "our DFT code", "cell": {"a": 3.61}, "sites": [["B", "4a", 0, 0, 0], ["N", "4c", 0.25, 0.25, 0.25]], "starting_structure": "a measured one from the Crystallography Open Database"}, "defect_in_r²SCAN": {"supercell_vectors_Å": [[-7.219, 0.0, 7.219], [0.0, 7.219, 7.219], [-7.219, 7.219, 0.0]], "the_16_nearest_atoms_from_the_guest_by_charge_Å": {"+4": [["N", 1.04, 1.04, 1.0], ["N", -1.08, -1.07, 1.0], ["N", 1.01, -1.06, -1.09], ["N", -1.06, 1.01, -1.09], ["B", 1.83, -0.02, 1.8], ["B", -0.02, 1.83, 1.81], ["B", 1.83, 1.83, -0.05], ["B", -0.03, -1.89, 1.81], ["B", -1.89, -0.03, 1.81], ["B", 1.84, -1.89, -0.06], ["B", -1.89, 1.84, -0.06], ["B", 1.83, -0.03, -1.91], ["B", -0.03, 1.84, -1.91], ["B", -1.89, -1.89, 0.1], ["B", 0.12, -1.88, -1.91], ["B", -1.89, 0.13, -1.91]], "+3": [["N", 1.16, 1.09, 0.76], ["N", -1.1, -1.16, 0.76], ["N", -0.96, 0.96, -1.41], ["N", 0.99, -0.99, -1.39], ["B", 0.02, -0.03, -2.12], ["B", 0.06, 1.85, 1.54], ["B", -1.85, -0.06, 1.54], ["B", -0.01, -1.91, 1.54], ["B", 1.91, 0.01, 1.54], ["B", -1.83, 1.83, -0.3], ["N", -0.86, 0.86, 2.36], ["B", 1.89, 1.84, -0.32], ["B", -1.84, -1.89, -0.32], ["B", 1.88, -1.88, -0.29], ["N", 0.92, -0.92, 2.36], ["N", -0.86, 2.68, 0.57]], "+2": [["N", 0.0, 0.0, 1.64], ["B", 1.28, 1.28, -0.01], ["B", -1.28, -1.29, -0.01], ["N", 0.04, 1.89, -0.74], ["N", -1.89, -0.04, -0.74], ["N", 1.89, 0.04, -0.74], ["N", -0.04, -1.89, -0.74], ["B", 0.94, -0.94, -1.71], ["B", -0.94, 0.93, -1.71], ["N", 0.0, 0.0, -2.52], ["B", -0.94, 0.93, 2.18], ["B", 0.94, -0.94, 2.18], ["N", -1.78, 1.78, 1.12], ["N", 1.78, -1.78, 1.12], ["B", -0.9, 2.73, 0.24], ["N", 1.88, 1.87, 1.15]], "0": [["N", 0.83, 1.23, 1.08], ["N", 0.82, -1.09, -1.24], ["N", -1.16, -1.02, 1.01], ["N", 1.63, -0.66, 0.65], ["N", -1.15, 1.05, -1.07], ["B", 1.5, 0.12, 1.9], ["B", 1.49, -1.91, -0.14], ["B", 1.71, 1.89, 0.0], ["B", 1.71, -0.01, -1.9], ["B", -0.17, -1.84, 1.83], ["B", -0.15, 1.86, -1.87], ["B", -1.97, 0.01, 1.81], ["B", -0.17, 1.94, 1.84], ["B", -1.97, -1.82, -0.03], ["B", -0.17, -1.85, -1.95], ["B", -1.96, 1.86, -0.05]], "-1": [["N", -1.18, -1.02, 1.01], ["N", 0.86, 1.27, 1.08], ["N", 0.85, -1.08, -1.27], ["N", 1.64, -0.65, 0.64], ["N", -1.17, 1.08, -1.08], ["B", 1.49, 0.15, 1.86], ["B", 1.49, -1.87, -0.16], ["B", 1.71, 1.9, 0.01], ["B", 1.7, -0.01, -1.91], ["B", -0.17, -1.82, 1.81], ["B", -0.15, 1.87, -1.87], ["B", -1.96, 0.02, 1.79], ["B", -1.96, -1.8, -0.03], ["B", -0.15, 1.96, 1.82], ["B", -0.15, -1.82, -1.96], ["B", -1.95, 1.87, -0.07]]}}}, "notes": {"on all the methods": ["Charges from +4 to −2 were calculated, in a supercell of 128 atoms whose images lie 10.2 Å apart. There, at one mean-value k-point, away from Γ, VASP relaxed 124 defect structures with PBEsol, and then, with r²SCAN, the best at each charge that the defect held. A relaxation stops, often at its first step in the second functional, once it is predicted to gain under 4 meV more in the first or 8 meV in the second (16 after its first step), and that gain is counted. One that runs out of steps may have up to 50 meV left. The size correction (after Kumagai and Oba) uses a static permittivity of 6.9. Of the structures in PBEsol, 84 began from random places, at charges of +4, +3, +2, +1, 0, −1 and −2. Where PBEsol left other forms near the best there, the lowest few were relaxed in r²SCAN too. Last, seven in PBEsol began from the best structure of a nearby charge. That stage, with its finds carried to nearby charges, lowered the first supercell's own state by 2.41 eV at +4, 0.46 eV at +3, 0.21 eV at +2 and 0.29 eV at 0. After all that, five more structures were supplied, since other runs of ours suggested a lower state or a further stable charge. At +3 there was one that we had relaxed from HSE06's structure in a first pass. At +1, 0 and −1 there were three that we had reached by relaxations, at this charge or others, from a starting structure with the guest in a host atom's place and that atom beside it. At +4 there was one that we had reached by relaxations, at this charge or others, from a structure that our searches by DFT had found for another guest in this crystal. Each was relaxed in r²SCAN in the first supercell and, if it was sound there, in the larger one, which decides. That lowered r²SCAN's own state by 0.30 eV at +4, 0.46 eV at +3, 0.41 eV at +1, 1.27 eV at 0 and 1.80 eV at −1. Each form that we had reached so was also tried in PBEsol at any nearby charge where it seemed promising, and only the best were supplied.", "But for what was supplied, only its likeliest places and some random ones were calculated, so a lower one may have been missed.", "A guest that takes a host atom's site, and leaves that atom between the others, can count as this defect too, but the search often misses such forms. The values aren't compared with those of the two as separate defects, which may cost less.", "At a charge of +4, +3, 0 and −1 it has in effect taken one B's site in the first supercell, so the atom without a site is the host's.", "At a charge of −1 the larger supercell changed the energy by far more than is usual, so the two cells may have relaxed to different structures, and the energies and levels there are less sure.", "Only the nearest neighbours are listed, so longer bonds may be left out.", "Every value leaves out spin–orbit coupling, which in r²SCAN hardly changes the host's gap.", "The host was relaxed with its symmetry kept. On a coarser k-mesh that both codes took, VASP's gap with the supercell's PAW files differs from our DFT code's in HSE06 by −0.008 eV (−0.1%), and in DD-RSH-CAM by −0.005 eV (−0.1%).", "DD-RSH-CAM's share of exact exchange comes from the electronic permittivity in r²SCAN, and wasn't made self-consistent. Fitted to the screening in the random-phase approximation on r²SCAN's bands, its inverse range is 1.65 Å⁻¹.", "The search can still miss a lower structure. In 91 settled defects of a random sample, twelve further random starting structures at each charge that they held lowered the least energy at some Fermi level by over 0.1 eV in 11, in r²SCAN's first supercell. The median of those falls was 0.4 eV (17% of the gap), and the largest 1.9 eV. Counting unstable charges too, 27 of 424 states fell by over 0.1 eV. This record's values include no such further random structures.", "At a charge of +3, +2 and 0, the stage with random starts replaced the search's earlier state, for a gain of under 0.5 eV. That earlier state didn't go on to any larger supercell or hybrid, where it could be the lower. ", "To scale any error here, 0.1 eV is 1.7% of this crystal's gap in HSE06. The tests and other runs of ours that the methods' notes cite mostly used earlier builds of the programs."], "on r²SCAN": ["Aligned by the mean electrostatic potential, HSE06's valence-band top lies 0.70 eV below r²SCAN's, and its conduction-band bottom 0.11 eV above r²SCAN's, whose gap is 4.98 eV with the supercell's settings. Unless it is said below, a deep level stays put while those edges move, so its depth changes by that edge's shift.", "With r²SCAN, VASP also relaxed the states that are stable or nearly so in a larger supercell, of 280 atoms whose images lie 13.0 Å apart, and corrected them likewise. That changed their energies by −0.04 eV at +4, −0.24 eV at +3, −0.22 eV at +2, −0.43 eV at +1, −0.44 eV at 0, −0.57 eV at −1 and −0.57 eV at −2. The results include those changes, while the structures are the first cell's. Any other charge takes the change of the nearest one that was repeated. Counting from the valence-band top, the first cell alone gave (+4/+2) at 1.47 eV; (+2/0) at 2.67 eV; (0/−1) at 4.92 eV. A still larger cell might move (+4/+3), (+2/0), (0/−1) and the formation energy by up to as much again, either way.", "The level (+2/0) takes more than one electron at once (negative U), and there the charge +1 lies 0.19 eV higher.", "At a charge of +4, it has 4 N at 1.78 to 1.83 Å, and one B atom has moved 3.1 Å away from it. At a charge of +3, with one unpaired electron and 81% of the atoms' spin on one Ti, it has 4 N at 1.77 to 1.97 Å and 1 B at 2.12 Å, and one B atom has moved 1.8 Å away from it. At a charge of +2, it has 1 N at 1.64 Å and 2 B at 1.81 Å. At a charge of 0, it has 5 N at 1.84 to 1.89 Å, and one B atom has moved 2.5 Å away from it. At a charge of −1, with one unpaired electron and 84% of the atoms' spin on one Ti, it has 5 N at 1.86 to 1.92 Å, and one B atom has moved 2.5 Å away from it.", "From its element at 0 K, whatever else that would form, it costs 1.97 eV less.", "At a charge of +2 the defect can capture an electron from the conduction-band bottom, which frees 3.04 eV. The atoms then rearrange, by 13.9 amu^½ Å in mass-weighted distance, and give 1.56 eV to phonons, so the emission peaks at 1.48 eV. That relaxation includes its change of −0.03 eV from the first supercell to the larger one in r²SCAN, since that cell changed the two charges' energies unequally. Of the first supercell's 1.59 eV, 0.18 eV is the correction for the cell's size, mostly for the ions' polarisation beyond it. The motion and its forces are only those within the cell. An atom moves by 1.5 Å or more, even to the nearest copy of the final structure. Any error in HSE06's gap passes into these energies. So this capture's relaxation may include a step from one well to another, which one pair of parabolas doesn't describe, and no phonon energy, Huang–Rhys factor, barrier or width is given. The two charges' structures weren't found in matching places and orientations, and copies that are alike in the crystal can differ in energy in this supercell at its one k-point. So the final state was relaxed again from its copy nearest the initial structure, and ended 0.06 eV higher. The relaxation above is to the state as first found, and is unsure by at least that difference, which is 4% of it. This capture is at the level (+2/+1), 2.75 eV above the valence-band top and 3.04 eV below the conduction-band bottom. That isn't among the levels above, since the state at a charge of +1 misses being stable by 0.19 eV where it comes nearest. In that state, with one unpaired electron and 71% of the atoms' spin on one N, two B and one Ti, it has 5 N at 1.82 to 2.00 Å, and one B atom has moved 2.5 Å away from it. This isn't the light of a transition within Ti's own d or f shells, which wasn't calculated. In our tests of an earlier version of this method in GaN, emission peaks were 0.15 to 0.9 eV too low, or 4 to 26% of its gap.", "Where Ti has a partly filled d or f shell, its levels are less sure, since r²SCAN misplaces such a shell.", "With the Fermi level at the valence-band top, the formation energy is 29.22 eV at a charge of −2. By these runs that charge is never stable, and in a larger cell the defect may not keep it.", "N₂ is taken as no richer than at 1000 K and 1 bar, and all else is at 0 K.", "The size correction reaches 5.0 eV in the first supercell, so the energy at a charge of +4, +3 and +2 is less sure. The charge +3 is stable by only 0.03 eV, which is within this method's error, so it may not be stable at all. HSE06 often makes so wide a gap too narrow, by a few tenths of an eV or, in the widest, by over 2 eV, so levels may lie further from one edge or both than is given, and one just inside the true gap may be missed. The edges' error also passes into the formation energies of charged states, and of those with a shallow or localised carrier.", "The chemical potentials rest on energies at 0 K in r²SCAN, by our DFT code, of the elements, the host and any competing phases, each relaxed within its symmetry and searched for lower magnetic states in small cells. Those phases were picked from lists of known and predicted crystals by earlier calculations and learned potentials' estimates, so one may have been missed. Unmeasured cells that seem to be only the host with a little of the guest weren't counted."], "on HSE06": ["Our DFT code then relaxed the perfect cell and 15 of the defect's structures in HSE06, on the same lattice. The perfect cell's atoms hardly moved. The valence-band top is the perfect cell's highest level, moved by HSE06's step from its k-point to the true top, and the gap of 5.8 eV is HSE06's by our DFT code.", "At each structure's end our DFT code searched for a lower electronic state, with the net spin free. The atoms were held in that search, so it can miss a state that is lower only once they have moved. For the states that count it found none more than 0.03 eV lower.", "At a charge of +3 the defect was also relaxed from the structure and spin that it has in DD-RSH-CAM, which gave the state that counts, whose gain on relaxing is from there. Last, this hybrid relaxed the defect straight from each supplied structure. At +4, +1, 0 and −1 that gave the state that counts, whose gain on relaxing is from there. At +3 that gave no clearly lower state that is counted.", "With r²SCAN, VASP also relaxed the states that are stable or nearly so in a larger supercell, of 280 atoms whose images lie 13.0 Å apart, and corrected them likewise. That changed their energies by −0.04 eV at +4, −0.24 eV at +3, −0.22 eV at +2, −0.43 eV at +1, −0.44 eV at 0, −0.57 eV at −1 and −0.57 eV at −2. HSE06 wasn't run in that cell, and its energies at those charges are given the same changes. A still larger cell might move a level by up to as much again, either way. Any other charge takes the change of the nearest one that was repeated.", "As the Fermi level rises through the gap, the defect's charge goes from +4 to +3, then +2, then 0, then −1. (+4/+3) lies 1.06 eV above the valence-band top and 4.73 eV below the conduction-band bottom. (+3/+2) lies 1.37 eV above the valence-band top and 4.42 eV below the conduction-band bottom. (+2/0) lies 2.52 eV above the valence-band top and 3.27 eV below the conduction-band bottom. It takes more than one electron at once (negative U), and there the charge +1 lies 0.37 eV higher. (0/−1) lies 4.44 eV above the valence-band top and 1.35 eV below the conduction-band bottom.", "Counting from the valence-band top, the study from r²SCAN's energies, in the same gap, has (+4/+3) at 1.34 eV; (+3/+2) at 1.41 eV; (+2/0) at 2.56 eV; (0/−1) at 4.79 eV.", "At a charge of +4, it has 4 N at 1.77 to 1.82 Å, and one B atom has moved 3.1 Å away from it. At a charge of +3, with one unpaired electron and 71% of the atoms' spin on one Ti, it has 4 N at 1.76 to 1.98 Å and 1 B at 2.13 Å, and one B atom has moved 1.8 Å away from it. At a charge of +2, it has 1 N at 1.64 Å and 2 B at 1.82 Å. At a charge of 0, it has 5 N at 1.83 to 1.89 Å, and one B atom has moved 2.5 Å away from it. At a charge of −1, with one unpaired electron and 75% of the atoms' spin on one Ti, it has 5 N at 1.86 to 1.92 Å, and one B atom has moved 2.5 Å away from it.", "The defect's own relaxation in HSE06 gained 0.01 eV at +4, 0.02 eV at +3, 0.01 eV at +2, 0.02 eV at +1, 0.02 eV at 0, 0.01 eV at −1 and 0.01 eV at −2.", "The following capture's numbers are only for information, and aren't settled, since one of its two states isn't counted as stable. At a charge of +2 the defect can capture an electron from the conduction-band bottom, which frees 2.90 eV. The atoms then rearrange, by 13.9 amu^½ Å in mass-weighted distance, and give 1.32 eV to phonons, so the emission peaks at 1.58 eV. Of that relaxation, 0.17 eV is the correction for the cell's size, mostly for the ions' polarisation beyond it. The motion and its forces are only those within the cell. An atom moves by 1.5 Å or more, even to the nearest copy of the final structure. Any error in HSE06's gap passes into these energies. So this capture's relaxation may include a step from one well to another, which one pair of parabolas doesn't describe, and no phonon energy, Huang–Rhys factor, barrier or width is given. The two charges' structures weren't found in matching places and orientations, and copies that are alike in the crystal can differ in energy in this supercell at its one k-point. So the final state was relaxed again from its copy nearest the initial structure, and ended 0.06 eV higher. The relaxation above is to the state as first found, and is unsure by at least that difference, which is 5% of it. This capture is at the level (+2/+1), 2.89 eV above the valence-band top and 2.90 eV below the conduction-band bottom. That isn't among the levels above, since the state at a charge of +1 misses being stable by 0.37 eV where it comes nearest. In that state, with one unpaired electron and 55% of the atoms' spin on one N and two B, it has 5 N at 1.81 to 1.98 Å, and one B atom has moved 2.5 Å away from it.", "Where Ti has a partly filled d or f shell, its levels are less sure, since its starting structures and spins come mostly from semilocal functionals, and a hybrid too can misplace such a shell.", "HSE06 often makes so wide a gap too narrow, by a few tenths of an eV or, in the widest, by over 2 eV, so levels may lie further from one edge or both than is given, and one just inside the true gap may be missed."], "on DD-RSH-CAM": ["Our DFT code then relaxed the perfect cell and 15 of the defect's structures in DD-RSH-CAM, on the same lattice. The perfect cell's atoms hardly moved. The valence-band top is the perfect cell's highest level, moved by DD-RSH-CAM's step from its k-point to the true top, and the gap of 6.5 eV is DD-RSH-CAM's by our DFT code. DD-RSH-CAM's share of exact exchange falls from 100% at short range to 22% at long range, which is the inverse of the crystal's electronic permittivity, and is half way between at 0.3 Å.", "At each structure's end our DFT code searched for a lower electronic state, with the net spin free. The atoms were held in that search, so it can miss a state that is lower only once they have moved. For the states that count it found none more than 0.03 eV lower.", "At a charge of +3 the defect was also relaxed from the structure and spin that it has in HSE06, which gave no clearly lower state that it holds tightly. Last, this hybrid relaxed the defect straight from each supplied structure. At +4, +1, 0 and −1 that gave the state that counts, whose gain on relaxing is from there. At +3 that gave no clearly lower state that is counted.", "With r²SCAN, VASP also relaxed the states that are stable or nearly so in a larger supercell, of 280 atoms whose images lie 13.0 Å apart, and corrected them likewise. That changed their energies by −0.04 eV at +4, −0.24 eV at +3, −0.22 eV at +2, −0.43 eV at +1, −0.44 eV at 0, −0.57 eV at −1 and −0.57 eV at −2. DD-RSH-CAM wasn't run in that cell, and its energies at those charges are given the same changes. A still larger cell might move a level by up to as much again, either way. Any other charge takes the change of the nearest one that was repeated.", "As the Fermi level rises through the gap, the defect's charge goes from +4 to +3, then +2, then 0, then −1. (+4/+3) lies 1.52 eV above the valence-band top and 5.02 eV below the conduction-band bottom. (+3/+2) lies 2.06 eV above the valence-band top and 4.48 eV below the conduction-band bottom. (+2/0) lies 2.95 eV above the valence-band top and 3.59 eV below the conduction-band bottom. It takes more than one electron at once (negative U), and there the charge +1 lies 0.30 eV higher. (0/−1) lies 4.79 eV above the valence-band top and 1.75 eV below the conduction-band bottom.", "Counting from the valence-band top, the study from r²SCAN's energies, in HSE06's gap of 5.8 eV, has (+4/+3) at 1.34 eV; (+3/+2) at 1.41 eV; (+2/0) at 2.56 eV; (0/−1) at 4.79 eV. That puts (+4/+3) 4.45 eV, (+3/+2) 4.38 eV, (+2/0) 3.23 eV and (0/−1) 1.00 eV below HSE06's conduction-band bottom.", "At a charge of +4, it has 4 N at 1.77 to 1.82 Å, and one B atom has moved 3.1 Å away from it. At a charge of +3, with one unpaired electron and 73% of the atoms' spin on one Ti, it has 4 N at 1.76 to 1.98 Å and 1 B at 2.15 Å, and one B atom has moved 1.8 Å away from it. At a charge of +2, it has 1 N at 1.64 Å and 2 B at 1.82 Å. At a charge of 0, it has 5 N at 1.83 to 1.89 Å, and one B atom has moved 2.5 Å away from it. At a charge of −1, with one unpaired electron and 76% of the atoms' spin on one Ti, it has 5 N at 1.86 to 1.92 Å, and one B atom has moved 2.5 Å away from it.", "The defect's own relaxation in DD-RSH-CAM gained 0.02 eV at +4, 0.86 eV at +3, 0.02 eV at +2, 0.03 eV at +1, 0.03 eV at 0, 0.02 eV at −1 and 0.01 eV at −2.", "The following capture's numbers are only for information, and aren't settled, since one of its two states isn't counted as stable. At a charge of +2 the defect can capture an electron from the conduction-band bottom, which frees 3.29 eV. The atoms then rearrange, by 13.9 amu^½ Å in mass-weighted distance, and give 1.44 eV to phonons, so the emission peaks at 1.85 eV. Of that relaxation, 0.16 eV is the correction for the cell's size, mostly for the ions' polarisation beyond it. The motion and its forces are only those within the cell. An atom moves by 1.5 Å or more, even to the nearest copy of the final structure. Any error in DD-RSH-CAM's gap passes into these energies. So this capture's relaxation may include a step from one well to another, which one pair of parabolas doesn't describe, and no phonon energy, Huang–Rhys factor, barrier or width is given. The two charges' structures weren't found in matching places and orientations, and copies that are alike in the crystal can differ in energy in this supercell at its one k-point. So the final state was relaxed again from its copy nearest the initial structure, and ended 0.06 eV higher. The relaxation above is to the state as first found, and is unsure by at least that difference, which is 4% of it. This capture is at the level (+2/+1), 3.25 eV above the valence-band top and 3.29 eV below the conduction-band bottom. That isn't among the levels above, since the state at a charge of +1 misses being stable by 0.30 eV where it comes nearest. In that state, with one unpaired electron and 57% of the atoms' spin on one N and two B, it has 5 N at 1.81 to 1.98 Å, and one B atom has moved 2.5 Å away from it.", "Where Ti has a partly filled d or f shell, its levels are less sure, since its starting structures and spins come mostly from semilocal functionals, and a hybrid too can misplace such a shell."]}, "run_times": ["HSE06 single point, with a search for lower states, in our DFT code (128 atoms): 215 s on 8 vCPUs (AMD EPYC).", "HSE06 relaxation, with a search for lower states, in our DFT code, 12 runs (128 to 129 atoms): 81 to 1,344 s each on 8 vCPUs (AMD EPYC, Intel Xeon).", "HSE06 band edges of the host in our DFT code (2 atoms): 5 s on 16 vCPUs (AMD EPYC).", "DD-RSH-CAM single point, with a search for lower states, in our DFT code (128 atoms): 271 s on 8 vCPUs (AMD EPYC).", "DD-RSH-CAM relaxation, with a search for lower states, in our DFT code, 12 runs (128 to 129 atoms): 178 to 3,008 s each on 8 vCPUs (AMD EPYC, Intel Xeon).", "DD-RSH-CAM band edges of the host in our DFT code (2 atoms): 8 s on 16 vCPUs (AMD EPYC).", "HSE06 relaxation, with a search for lower states, in our DFT code, 5 runs (129 atoms): 16 to 22 s each on one H100.", "HSE06 single point, with a search for lower states, in our DFT code (129 atoms): 30 s on one H100.", "DD-RSH-CAM relaxation, with a search for lower states, in our DFT code, 5 runs (129 atoms): 25 to 34 s each on one H100.", "DD-RSH-CAM single point, with a search for lower states, in our DFT code (129 atoms): 41 s on one H100.", "HSE06 single point of a reference in our DFT code (2 atoms): 49 s on 8 vCPUs (Intel Xeon).", "r²SCAN single point, with a search for lower states, in our DFT code, 6 runs (128 to 129 atoms): 38 to 110 s each on 8 vCPUs (AMD EPYC, AMD EPYC 9755, Intel Xeon).", "r²SCAN single point of a reference in our DFT code (2 atoms): 10 s on 8 vCPUs (AMD EPYC).", "G₀W₀ of the host in our DFT code (2 atoms): 7 s on 16 vCPUs (AMD EPYC).", "G₀W₀ of a doped supercell in our DFT code, 3 runs (129 atoms): 45 to 207 s each on 16 vCPUs (AMD EPYC 9755, Intel Xeon)."]}